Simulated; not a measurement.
{"material": "amorphous SiO₂/largely crystalline HfO₂ with an oxide layer of 50% Hg and 50% Yb", "family": "dipole layers between amorphous silica and largely crystalline hafnia", "design": {"dopant": "Yb", "codopant": "Hg", "share": 50}, "added_cations_1e14_per_cm2": {"Hg": 3.63, "Yb": 3.63}, "method": "Learned potentials made this structure. NEP89 quenched the two films, and PET-MAD relaxed them, and then, with every mass set to 25 u, melted the middle of the stack at 5000 K, held it at 3200 K for 4.5 ps, cooled it to 1400 K in 9 ps and then to 100 K, and relaxed it. r²SCAN in VASP at 420 eV (PAW, Γ point, dipole correction) then relaxed it for up to 12 steps, towards 0.12 eV/Å. Atoms tagged 0 stayed where the potentials put them, and those tagged 2 moved as one body. A threshold shift is the vacuum step of a blank, which is the same stack with a layer of HfO₂, less this stack's. The learned potential is poor for open 4f shells, so it melted Lu in place of Yb, and only the DFT relaxation tells the two apart. There Yb is trivalent, with its 4f electrons held in the core, so their levels are left out of the gap. Our DFT code has no PAW file of Eu, Gd or Yb with 4f in the core, so VASP calculated these cells. The undoped ones are our DFT code's.", "check_against_measurements": "This method missed its check: for six elements, differences between mean shifts were 0.32 V off, where 0.25 was allowed and predicting no change gives 0.44. That supports a large change's direction, and not its size. The other quantities are unchecked. No measured shift was compared for Hg. No measured shift was compared for Yb.", "limits": "There is no silicon channel, gate metal or fixed charge, and the layer was put at the interface by hand. The potentials have no explicit long-range electrostatics. PET-MAD's energies favour large dipoles more than r²SCAN's do, so it probably exaggerates differences between layers. The slab's free faces can set its gap. The melt's height is fixed by an assumed volume for each oxide, which the added thickness mostly repeats.", "note": "This is one small glass. Its step scatters from glass to glass by 0.6 to 1.2 V, depending on the layer, so only the mean of many is a prediction. A state's shares are of its weight inside VASP's PAW spheres, and another division would give other shares.", "zero_of_the_shifts": "The blank only adds HfO₂ to HfO₂, which should shift nothing, yet its vacuum step lies 0.26 ± 0.05 V from that of the stack with no layer, for an unknown cause. So the zero of these shifts is unsure by about that much, and those from the blank were mostly more negative than the measured ones.", "r2SCAN": {"vacuum_step_hafnia_less_silica_eV": -0.719, "slab_gap_eV": 2.776, "highest_filled_state_shares": {"Si": 0.0, "O": 0.89, "Hf": 0.1, "Yb": 0.01, "Hg": 0.0}, "lowest_empty_state_shares": {"Si": 0.03, "O": 0.45, "Hf": 0.03, "Yb": 0.05, "Hg": 0.45}, "threshold_shift_V": -1.586, "largest_force_left_eV_per_angstrom": 0.651, "dopants": {"Hg": {"effective_coordination_number": 2.25, "oxygen_bond_angstrom": 2.055, "share_of_its_oxygens_on_Si": 0.89, "share_of_its_oxygens_on_Hf": 0.11}, "Yb": {"effective_coordination_number": 5.62, "oxygen_bond_angstrom": 2.212, "share_of_its_oxygens_on_Si": 0.61, "share_of_its_oxygens_on_Hf": 0.56}}, "Si_O_Si_bridges": 40, "oxygens_on_one_Si": 16, "O_O_bonds": 0}, "structure_from_the_learned_potentials": {"cell_angstrom": [10.5, 10.5, 29.0], "elements": "Si O Si Si Si O O Si O O Si O O O O O Si O Si O O O O Si O Si Si O O O O Si O O O Si Si Si O O O Si Si Si Si O Si O O O O O O Si O O Si O O O O O O O O O Si O O Si O O Hf Hf O O O O Hf O Hf O O O O O O O Hf O O O O Hf Hf O O O Hf Hf O O Hf Hf O O O Hf O O O O O O O Hf Hf O Hf O O O O O O O O Hf O Hf O Hf Hf O O Hf O Hf O Hf O Hf Hf O Yb Hg Yb O Yb Hg Hg O O Yb O O O O Hg O O O", "tags": "000101000001100001110101011000110100001110110110101011000011010011101011212221211122111211212222122122212211221122212211112211121211211221221111111111111111111111", "positions_angstrom": [[4.517, 4.554, 6.22], [3.075, 4.313, 6.913], [4.161, 9.939, 6.237], [7.614, 7.71, 12.452], [8.043, 7.101, 6.303], [4.303, 0.571, 10.247], [4.951, 3.144, 5.564], [3.866, 0.668, 8.718], [1.1, 3.578, 8.58], [8.564, 9.489, 8.669], [5.426, 1.963, 6.581], [0.032, 8.629, 10.057], [1.178, 0.52, 12.424], [9.339, 2.092, 8.308], [1.422, 2.11, 6.473], [8.844, 5.83, 5.706], [1.598, 0.598, 7.054], [6.716, 8.506, 13.521], [4.386, 1.21, 11.727], [9.274, 0.295, 10.902], [9.036, 8.365, 6.365], [4.789, 4.72, 12.011], [6.899, 2.22, 7.146], [0.35, 1.534, 13.376], [2.257, 0.732, 8.532], [5.423, 6.06, 11.331], [9.097, 9.341, 10.185], [7.51, 6.721, 7.8], [4.508, 1.939, 7.934], [8.569, 0.456, 6.412], [2.252, 8.633, 12.078], [2.918, 7.207, 12.512], [5.689, 4.797, 7.327], [4.668, 3.154, 14.186], [2.621, 10.382, 6.018], [6.006, 6.187, 8.099], [9.541, 4.578, 6.422], [8.461, 1.982, 6.927], [4.427, 7.229, 11.901], [5.626, 6.039, 9.7], [7.939, 8.534, 11.052], [9.264, 9.726, 7.201], [3.864, 3.687, 12.877], [8.418, 4.318, 14.622], [1.624, 3.633, 7.027], [3.426, 2.512, 11.849], [2.337, 9.994, 12.9], [5.227, 0.574, 5.766], [6.902, 6.33, 11.96], [0.638, 4.596, 6.163], [9.422, 0.963, 13.895], [5.017, 7.252, 7.378], [2.029, 6.022, 11.931], [1.706, 0.343, 15.587], [9.304, 4.631, 8.055], [4.519, 5.859, 5.229], [5.155, 7.275, 5.752], [0.322, 10.137, 7.246], [1.21, 1.725, 14.785], [4.206, 8.765, 16.288], [6.736, 7.377, 5.368], [2.533, 4.116, 13.728], [4.384, 8.617, 5.331], [4.37, 9.854, 7.877], [3.088, 0.944, 16.174], [9.476, 3.546, 10.462], [9.59, 3.872, 12.036], [8.979, 3.137, 5.905], [1.958, 9.711, 14.462], [10.008, 3.449, 8.94], [5.854, 1.703, 12.126], [8.351, 3.686, 13.072], [3.888, 2.895, 22.251], [2.336, 6.655, 19.573], [9.132, 1.484, 21.765], [3.891, 1.523, 23.725], [2.141, 4.013, 21.948], [2.209, 3.051, 18.054], [0.39, 2.899, 22.246], [7.39, 2.699, 20.139], [5.981, 1.305, 19.672], [1.873, 7.833, 17.73], [5.637, 1.485, 21.765], [3.886, 6.783, 23.696], [3.89, 7.887, 20.105], [2.614, 10.446, 18.709], [5.201, 1.624, 17.882], [2.144, 9.27, 21.937], [4.223, 10.33, 17.55], [5.95, 4.854, 19.048], [7.389, 4.344, 23.769], [6.995, 9.822, 16.438], [3.886, 4.341, 23.771], [0.392, 8.153, 22.217], [5.637, 5.491, 23.335], [9.137, 4.01, 21.954], [8.912, 5.756, 17.889], [3.895, 9.579, 23.755], [9.142, 0.229, 23.343], [0.711, 9.359, 18.378], [5.637, 4.011, 21.959], [0.391, 4.343, 23.764], [7.392, 8.15, 22.221], [4.188, 4.007, 18.719], [0.388, 6.783, 23.689], [5.634, 6.738, 21.743], [3.799, 6.188, 18.027], [9.389, 6.816, 19.486], [5.646, 9.268, 21.94], [2.141, 6.743, 21.739], [9.598, 2.906, 17.838], [7.497, 5.626, 14.814], [7.386, 1.525, 23.726], [0.393, 9.581, 23.755], [0.391, 1.524, 23.716], [9.216, 1.95, 19.528], [3.893, 8.151, 22.218], [7.386, 6.783, 23.697], [5.494, 6.699, 19.447], [3.981, 2.387, 20.069], [10.069, 5.363, 12.272], [7.842, 0.479, 19.036], [9.133, 6.74, 21.739], [7.396, 9.58, 23.76], [7.423, 7.711, 20.004], [0.226, 0.518, 19.408], [0.612, 10.286, 16.593], [2.14, 5.491, 23.327], [7.571, 3.202, 15.518], [7.386, 2.897, 22.252], [0.415, 2.886, 20.205], [7.365, 9.103, 18.362], [9.139, 5.491, 23.33], [1.693, 5.277, 16.158], [9.325, 8.494, 18.245], [5.644, 0.229, 23.344], [2.145, 1.487, 21.763], [10.423, 4.626, 17.384], [9.141, 9.268, 21.938], [2.144, 0.229, 23.341], [3.518, 5.164, 20.173], [1.97, 1.751, 19.576], [3.1, 6.946, 16.253], [0.543, 8.0, 20.066], [5.759, 4.473, 15.369], [0.098, 6.858, 10.933], [6.139, 7.909, 15.482], [0.586, 5.573, 19.115], [1.042, 5.512, 13.916], [7.441, 1.229, 15.911], [7.53, 1.02, 11.437], [4.39, 3.932, 16.756], [4.792, 6.328, 15.35], [2.796, 3.175, 15.762], [5.537, 9.871, 19.087], [9.925, 4.512, 15.204], [6.283, 7.533, 17.705], [3.814, 0.115, 12.789], [9.355, 9.479, 13.681], [9.115, 7.556, 13.196], [2.58, 7.081, 14.146], [0.27, 2.934, 12.631]]}, "structure_after_r2SCAN": {"cell_angstrom": [10.5, 10.5, 29.0], "elements": "Si O Si Si Si O O Si O O Si O O O O O Si O Si O O O O Si O Si Si O O O O Si O O O Si Si Si O O O Si Si Si Si O Si O O O O O O Si O O Si O O O O O O O O O Si O O Si O O Hf Hf O O O O Hf O Hf O O O O O O O Hf O O O O Hf Hf O O O Hf Hf O O Hf Hf O O O Hf O O O O O O O Hf Hf O Hf O O O O O O O O Hf O Hf O Hf Hf O O Hf O Hf O Hf O Hf Hf O Yb Hg Yb O Yb Hg Hg O O Yb O O O O Hg O O O", "tags": "000101000001100001110101011000110100001110110110101011000011010011101011212221211122111211212222122122212211221122212211112211121211211221221111111111111111111111", "positions_angstrom": [[4.517, 4.554, 6.22], [3.075, 4.313, 6.913], [4.161, 9.939, 6.237], [8.419, 7.512, 12.354], [8.043, 7.101, 6.303], [4.427, 0.514, 10.183], [4.951, 3.144, 5.564], [3.866, 0.668, 8.718], [1.1, 3.578, 8.58], [8.564, 9.489, 8.669], [5.426, 1.963, 6.581], [0.292, 8.331, 9.361], [1.903, 0.58, 12.298], [9.339, 2.092, 8.308], [1.422, 2.11, 6.473], [8.844, 5.83, 5.706], [1.598, 0.598, 7.054], [7.688, 8.466, 13.421], [4.956, 1.376, 11.43], [9.856, -0.121, 10.854], [9.036, 8.365, 6.365], [5.389, 4.847, 12.153], [6.899, 2.22, 7.146], [1.045, 1.526, 13.297], [2.257, 0.732, 8.532], [6.04, 6.105, 11.341], [9.48, 9.058, 9.953], [7.51, 6.721, 7.8], [4.508, 1.939, 7.934], [8.569, 0.456, 6.412], [3.078, 8.832, 11.858], [3.674, 7.408, 12.36], [5.689, 4.797, 7.327], [5.18, 3.005, 13.854], [2.621, 10.382, 6.018], [6.006, 6.187, 8.099], [9.541, 4.578, 6.422], [8.461, 1.982, 6.927], [5.22, 7.398, 11.883], [5.901, 6.012, 9.726], [8.499, 8.139, 10.85], [9.264, 9.726, 7.201], [4.336, 3.711, 12.67], [9.222, 4.558, 14.76], [1.624, 3.633, 7.027], [4.002, 2.698, 11.475], [3.151, 10.158, 12.748], [5.227, 0.574, 5.766], [7.536, 6.156, 11.994], [0.638, 4.596, 6.163], [10.204, 0.843, 13.912], [5.017, 7.252, 7.378], [2.81, 6.23, 11.683], [2.657, 0.458, 15.413], [9.304, 4.631, 8.055], [4.519, 5.859, 5.229], [5.155, 7.275, 5.752], [0.322, 10.137, 7.246], [2.045, 1.796, 14.605], [5.253, 8.862, 16.106], [6.736, 7.377, 5.368], [3.05, 4.183, 13.512], [4.384, 8.617, 5.331], [4.37, 9.854, 7.877], [4.065, 1.06, 15.938], [9.573, 3.486, 10.494], [10.134, 3.925, 11.978], [8.979, 3.137, 5.905], [2.872, 9.795, 14.306], [10.008, 3.449, 8.94], [6.471, 1.881, 11.371], [9.024, 4.016, 13.181], [5.163, 3.036, 21.958], [3.576, 6.771, 19.294], [10.406, 1.625, 21.473], [5.165, 1.663, 23.433], [3.416, 4.154, 21.656], [3.391, 3.211, 17.783], [1.664, 3.039, 21.954], [8.646, 2.862, 19.875], [7.162, 1.556, 19.368], [2.995, 7.982, 17.514], [6.911, 1.625, 21.472], [5.161, 6.923, 23.404], [5.138, 8.004, 19.786], [3.8, 10.604, 18.445], [6.298, 1.875, 17.586], [3.418, 9.41, 21.644], [5.367, 10.501, 17.259], [7.161, 4.926, 18.577], [8.663, 4.484, 23.477], [8.025, 9.907, 16.236], [5.16, 4.481, 23.479], [1.666, 8.293, 21.925], [6.911, 5.632, 23.042], [10.412, 4.15, 21.662], [10.086, 5.922, 17.727], [5.169, 9.719, 23.463], [10.416, 0.369, 23.05], [1.878, 9.514, 18.215], [6.911, 4.151, 21.667], [1.665, 4.484, 23.471], [8.666, 8.29, 21.929], [5.408, 4.143, 18.212], [1.662, 6.923, 23.396], [6.909, 6.878, 21.45], [4.795, 6.182, 17.639], [10.591, 7.014, 19.264], [6.92, 9.408, 21.647], [3.415, 6.883, 21.446], [10.795, 3.018, 17.594], [8.307, 5.885, 14.888], [8.66, 1.665, 23.434], [1.667, 9.721, 23.463], [1.665, 1.664, 23.424], [10.441, 2.058, 19.278], [5.167, 8.291, 21.926], [8.66, 6.924, 23.405], [6.693, 6.696, 19.272], [5.212, 2.598, 19.777], [10.965, 5.273, 11.908], [9.015, 0.665, 18.713], [10.407, 6.88, 21.447], [8.67, 9.72, 23.468], [8.637, 7.855, 19.773], [1.465, 0.666, 19.24], [1.607, 10.418, 16.461], [3.415, 5.632, 23.035], [8.284, 3.45, 15.525], [8.66, 3.037, 21.96], [1.657, 3.034, 19.923], [8.486, 9.265, 18.161], [10.413, 5.631, 23.037], [2.619, 5.428, 15.92], [10.474, 8.688, 18.064], [6.918, 0.369, 23.051], [3.419, 1.627, 21.471], [11.588, 4.776, 17.261], [10.416, 9.408, 21.645], [3.419, 0.369, 23.049], [4.938, 5.362, 19.824], [3.214, 1.912, 19.323], [4.055, 7.092, 15.981], [1.781, 8.148, 19.823], [6.498, 4.603, 14.513], [1.169, 6.878, 10.473], [7.168, 7.852, 15.409], [1.791, 5.729, 18.928], [1.692, 5.721, 13.707], [8.326, 1.411, 15.777], [8.144, 0.912, 11.082], [5.453, 4.09, 16.201], [5.654, 6.48, 14.966], [3.666, 3.29, 15.563], [6.684, 10.146, 18.813], [10.779, 4.708, 15.128], [7.367, 7.68, 17.579], [4.584, 0.395, 12.672], [10.109, 9.364, 13.544], [10.01, 7.409, 12.912], [3.296, 7.22, 13.946], [0.702, 2.813, 12.452]]}, "run_times": ["melt and quench of 2 cells with the learned potential PET-MAD, 64 runs (162 atoms): 2,066 to 5,110 s each on 4 vCPUs (AMD EPYC, Intel Xeon).", "r²SCAN relaxation in VASP, 114 runs (162 atoms): 1,235 to 19,064 s each on 16 vCPUs (AMD EPYC, Intel Xeon).", "HSE06 single point in VASP, 3 runs (162 atoms): 1,603 to 1,974 s each on 16 vCPUs (AMD EPYC)."]}